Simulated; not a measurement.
{"formula": "Cd2P6O17", "space_group": "P2_1/c", "property": "relaxed structure and formation energy", "method": {"name": "r²SCAN", "program": "dft", "known_error": "On oxides and halides in our tests, it missed measured formation enthalpies by 0.07 eV per atom and volumes by 1% on average. Its competing phases and elements may have used any of our builds. Put on one zero, their energies agreed within 0.13 meV per atom in nine of ten, but about one magnetic run in fifty ended in another state."}, "notes": ["A learned potential took the relaxation's first steps, and DFT finished it. No distortion of lower symmetry was looked for, except any that an order of spins or orbitals brings, so the crystal may be unstable against one.", "The hull is built from a list of measured and predicted phases of these elements, in the same method. Most of those were relaxed by a learned potential and then loosely by DFT, which in a few left the potential's cell as it was.", "A label such as P1 counts that element's sites, in the structure's order.", "The formation energy is relative to hcp Cd, black P (measured enthalpies usually start from red P or else from white P, which lies higher) and O₂ molecules.", "Our list of phases has no other structure of this formula, so none was compared.", "The gap in r²SCAN is typically 20 to 30% too narrow, by our tests."], "structure": {"cell": {"a": 5.518, "b": 18.145, "c": 7.64, "beta": 111.66}, "sites": [["Cd", "4e", 0.4042, 0.0722, 0.6421], ["P", "4e", 0.0064, 0.0299, 0.1948], ["P", "4e", 0.2123, 0.6773, 0.0269], ["P", "4e", 0.2354, 0.6689, 0.4216], ["O", "2a", 0, 0, 0], ["O", "4e", 0.0115, 0.1178, 0.1578], ["O", "4e", 0.0136, 0.1275, 0.5345], ["O", "4e", 0.1019, 0.7402, 0.4605], ["O", "4e", 0.2392, 0.5117, 0.279], ["O", "4e", 0.2654, 0.0113, 0.3423], ["O", "4e", 0.3228, 0.6875, 0.2538], ["O", "4e", 0.442, 0.6651, 0.9751], ["O", "4e", 0.4503, 0.6396, 0.5841]], "relaxed_in": "r²SCAN", "before_relaxation": {"source": "a measured one from the Crystallography Open Database", "space_group": "P2_1/c", "cell": {"a": 5.486, "b": 18.082, "c": 7.58, "beta": 111.37}, "sites": [["Cd", "4e", 0.4031, 0.0724, 0.6439], ["P", "4e", 0.0091, 0.0299, 0.1927], ["P", "4e", 0.2092, 0.6777, 0.0249], ["P", "4e", 0.2379, 0.6684, 0.421], ["O", "2a", 0, 0, 0], ["O", "4e", 0.0145, 0.1174, 0.1563], ["O", "4e", 0.02, 0.131, 0.539], ["O", "4e", 0.1014, 0.7407, 0.4595], ["O", "4e", 0.2319, 0.5092, 0.2868], ["O", "4e", 0.2727, 0.012, 0.3439], ["O", "4e", 0.3147, 0.6859, 0.2483], ["O", "4e", 0.4334, 0.6646, 0.9672], ["O", "4e", 0.457, 0.638, 0.574]]}}, "values": {"formation_energy_eV_per_atom": -2.164, "energy_above_hull_meV_per_atom": 2, "cohesive_energy_eV_per_atom": 4.99, "band_gap_eV": 5.24, "gap_is_direct": false, "least_direct_gap_eV": 5.42, "density_g_per_cm3": 3.19, "volume_Å3_per_atom": 14.22, "magnetic_order": "none", "dimensions_of_bonding": 3, "is_polar": false, "nearest_neighbours_Å": {"P–O": 1.46, "Cd–O": 2.22}, "neighbours": {"Cd": "6 O at 2.22 to 2.40 Å [CdO₆ octahedron, angles 74 to 107°]", "P1, P2 and P3": "4 O at 1.46 to 1.63 Å", "O1": "2 P at 1.57 Å (180° apart)", "O2, O4 and O7": "2 P at 1.56 to 1.63 Å (125 to 138° apart)", "O3, O5, O8 and O9": "1 P at 1.46 to 1.48 Å and 1 Cd at 2.22 to 2.30 Å (P–O–Cd 136 to 169°)", "O6": "1 P at 1.50 Å and 2 Cd at 2.34 and 2.40 Å"}, "shortest_distances_of_other_pairs_Å": {"Cd–Cd": 3.79}, "lowest_mixture_of_other_formulas": [{"formula": "CdP4O11", "space_group": "P-1", "share_of_atoms": 0.64, "formation_energy_eV_per_atom": -2.159, "structure_is_from": "the Materials Project"}, {"formula": "CdP2O6", "space_group": "Pbca", "share_of_atoms": 0.36, "formation_energy_eV_per_atom": -2.176, "structure_is_from": "the Materials Project"}], "energy_above_that_mixture_meV_per_atom": 2}, "measured": ["Measured at an unlisted temperature: a = 5.486 Å, b = 18.082 Å, c = 7.580 Å and β = 111.37° (Koordinatsionnaya Khimiya 5, 268, 1979; COD 1529565). The relaxed volume is 1.5% larger. In the measured cell, the relaxed fractional coordinates put every atom within 0.10 Å of its measured place.", "Measured: volume 14.00 Å³/atom (diffraction)."], "notes_on_the_results": {"notes": ["Through its 6 O, Cd shares an edge with 1 Cd, and corners with 6 P. Through its 4 O, P1 shares corners with 3 Cd and 2 P (P–O–P 125 to 180°). Through its 4 O, P2 shares corners with 2 Cd and 2 P (P–O–P 132 to 138°). Through its 4 O, P3 shares corners with 1 Cd and 3 P (P–O–P 125 to 138°).", "The relaxed crystal is itself among the listed phases, one from the Materials Project, and the Materials Project or the COD lists a sample in its space group.", "No moments survive from a start with parallel spins.", "The band gap is indirect, from the zone-boundary point k = (0, 0.5, 0.5) to Γ. The least direct gap lies at Γ. Here k is in the reciprocal axes of the conventional cell."]}, "run_times": {"relaxation_and_ground_state": ["The learned potential PET-MAD, first guess at the structure, which DFT may not use (50 atoms): 21 s on 4 vCPUs (AMD EPYC).", "r²SCAN single point, 2 runs (50 atoms): 21 s (16 k-points, spin-polarised) and 22 s (60 k-points) on 16 vCPUs (AMD EPYC).", "r²SCAN relaxation (50 atoms, 16 k-points, 6 steps): 21 s on 16 vCPUs (AMD EPYC).", "r²SCAN single point with band energies, 2 runs (50 atoms, 16 k-points): 26 s (bands at 21 k-points) and 33 s (bands at 46 k-points) on 16 vCPUs (AMD EPYC).", "Together these used 34 vCPU-minutes."]}}